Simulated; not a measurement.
{"formula": "TiVP", "space_group": "Pnma", "property": "surface energy and work function", "of": {"face": "(1 0 0)", "terminations": ["Ti, with Ti at 0.56 Å beneath it as cut", "V, with 2 P at 0.74 Å beneath it as cut"]}, "method": {"name": "r²SCAN on a slab", "program": "dft", "known_error": "In our r²SCAN tests, work functions were 0.2 eV too low on average and up to 0.7 (37 faces of 16 crystals), and five elements' mean surface energies within 21% of measurement; compounds' are untested."}, "notes": ["The surface stress is rough: in our test on one face of a metal, it went from 0.8 to 1.9 N/m with the mesh and the thickness.", "The cut breaks 23.5 Ti–V (2.77 to 3.13 Å), 19.6 Ti–P (2.53 to 2.70 Å), 7.8 Ti–Ti (3.41 Å), 7.8 V–P (2.48 Å) and 7.8 V–V (2.54 Å) bonds per nm², for the two new faces together.", "The slab's two sides differ, so its energy and stress are their means, and any pair of numbers is in the order of the terminations.", "The slab is bare and stoichiometric. A learned potential (PET-OMat) chose its cut and starting positions, from which r²SCAN relaxed it, with its middle held. A reconstruction may have been missed, and no other thickness was tried."], "values": {"mean_surface_energy_J_per_m2": 2.84, "work_function_eV": [3.97, 3.37], "mean_tensile_surface_stress_averaged_over_directions_N_per_m": 1.6, "outer_atoms_move_out_from_slab_middle_A": [{"Ti": -0.18}, {"V": -0.15}]}, "structure": {"cell": {"a": 6.332, "b": 3.34, "c": 7.632}, "sites": [["Ti", "4c", 0.0439, 0.25, 0.1677], ["V", "4c", 0.1329, 0.25, 0.5591], ["P", "4c", 0.2534, 0.25, 0.8601]], "relaxed_in": "r²SCAN", "starting_structure": "a calculated one from the Materials Project", "slab": {"atoms": 24, "thickness_A": 12.7, "surface_cell": {"a": 3.34, "b": 7.63, "gamma": 90.0}}}, "ground_state": {"method": "r²SCAN", "program": "dft", "energy_above_hull_meV_per_atom": 0, "magnetic_order": "none"}, "notes_on_the_results": {"notes": ["Another cut of this face gives 2.6 J/m²."]}, "run_times": {"this_property": ["The learned potential PET-OMat, first guess at the structure, which DFT may not use (12 atoms): 8 s on 4 vCPUs (AMD EPYC).", "The learned potential PET-OMat, screening and relaxations of candidate slabs, 3 runs (at most 112 atoms): from 34 s (1 face) to 4.9 min (14 faces) on 16 vCPUs (AMD EPYC), summing to 6.0 min.", "r²SCAN relaxation in a fixed cell, 3 runs (cell with vacuum, 6 steps): from 52 s (60 atoms, 20 k-points) to 87 s (48 atoms, 30 k-points) on 16 vCPUs, summing to 3.3 min.", "r²SCAN relaxation in a fixed cell (24 atoms, 66 k-points, cell with vacuum, 4 steps): 88 s on 4 vCPUs (Intel Xeon 6975P-C).", "r²SCAN single point, 4 runs: from 55 s (12 atoms, 1,377 k-points) to 3.6 min (60 atoms, 48 k-points, cell with vacuum) on 4 vCPUs, summing to 10 min.", "r²SCAN single point, 4 runs: from 15 s (12 atoms, 1,496 k-points) to 94 s (48 atoms, 72 k-points, cell with vacuum) on 16 vCPUs, summing to 3.2 min.", "Together these used 4.1 vCPU-hours.", "These runs were for 4 cuts of its faces together."]}}